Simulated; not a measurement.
{"formula": "VPd2Au5", "space_group": "Pbam", "property": "relaxed structure and formation energy", "method": {"name": "r²SCAN", "program": "dft", "known_error": "On magnetic metals in our tests, it missed measured formation enthalpies by 0.08 eV per atom and volumes by 2% on average. Its competing phases and elements may have used any of our builds. Put on one zero, their energies agreed within 0.13 meV per atom in nine of ten, but about one magnetic run in fifty ended in another state."}, "notes": ["A learned potential took the relaxation's first steps, and DFT finished it. No distortion of lower symmetry was looked for, except any that an order of spins or orbitals brings, so the crystal may be unstable against one.", "The values with spin–orbit coupling rest on a further run, with no atom moved and the spins started along c. All the others leave it out.", "The hull is built from a list of measured and predicted phases of these elements, in the same method. Most of those were relaxed by a learned potential and then loosely by DFT, which in a few left the potential's cell as it was.", "In our tests the cohesive energies of 22 transition metals missed by 0.4 eV per atom on average, and a compound carries its elements' errors in proportion.", "The states at the Fermi level are averaged over about 0.1 eV.", "A label such as Au1 counts that element's sites, in the structure's order.", "The formation energy is relative to bcc V, fcc Pd (ferromagnetic in r²SCAN, unlike the real metal; the moments lower that metal by about 10 meV per Pd atom) and fcc Au.", "Our list of phases has no other structure of this formula, so none was compared.", "r²SCAN can give a metal moments that are too large, or that the real one lacks, and can choose the wrong order."], "values": {"formation_energy_eV_per_atom": -0.152, "energy_above_hull_meV_per_atom": 0, "cohesive_energy_eV_per_atom": 3.9, "band_gap_eV": 0.0, "states_at_fermi_level_per_eV_per_atom": 0.33, "unenhanced_sommerfeld_coefficient_mJ_per_K2_per_mol_of_atoms": 0.77, "density_g_per_cm3": 15.68, "volume_Å3_per_atom": 16.53, "magnetic_order": "antiferromagnetic", "kind_of_order_is_decided_in_this_method": true, "net_moment_μB_per_formula_unit": 0.0, "formation_energy_with_spin_orbit_eV_per_atom": -0.161, "band_gap_with_spin_orbit_eV": 0.0, "states_at_fermi_level_with_spin_orbit_per_eV_per_atom": 0.35, "dimensions_of_bonding": 3, "is_polar": false, "nearest_neighbours_Å": {"Pd–Au": 2.79, "V–Au": 2.8}, "neighbours": {"V": "8 Au (2 at 2.80, 4 at 2.82 and 2 at 2.85 Å) and 4 Pd at 2.84 Å [cuboctahedron]", "Pd": "10 Au at 2.79 to 2.94 Å and 2 V at 2.84 Å [cuboctahedron]", "Au1": "4 Pd at 2.84 Å, 2 V at 2.85 Å and 6 Au (4 at 2.87 and 2 at 2.93 Å) [cuboctahedron]", "Au2": "1 V at 2.80 Å, 4 Pd (2 at 2.83 and 2 at 2.93 Å) and 7 Au at 2.85 to 2.93 Å [cuboctahedron]", "Au3": "4 Pd at 2.79 to 2.94 Å, 2 V at 2.82 Å and 6 Au (2 at 2.85, 2 at 2.87 and 2 at 2.91 Å) [cuboctahedron]"}, "shortest_distances_of_other_pairs_Å": {"Pd–Pd": 3.98}, "lowest_mixture_of_other_formulas": [{"formula": "Pd3Au8", "space_group": "C2/m", "share_of_atoms": 0.516, "formation_energy_eV_per_atom": -0.099, "structure_is_from": "Alexandria"}, {"formula": "VAu2", "space_group": "Immm", "share_of_atoms": 0.266, "formation_energy_eV_per_atom": -0.168, "structure_is_from": "the Materials Project"}, {"formula": "VPd3Au2", "space_group": "Cmmm", "share_of_atoms": 0.219, "formation_energy_eV_per_atom": -0.213, "structure_is_from": "Alexandria"}], "energy_above_that_mixture_meV_per_atom": -10}, "structure": {"cell": {"a": 5.707, "b": 11.459, "c": 4.045}, "sites": [["V", "2a", 0, 0, 0], ["Pd", "4h", 0.2513, 0.1216, 0.5], ["Au", "2c", 0, 0.5, 0], ["Au", "4g", 0.0085, 0.2446, 0], ["Au", "4h", 0.2425, 0.8778, 0.5]], "relaxed_in": "r²SCAN", "before_relaxation": {"source": "a calculated one from the Alexandria database", "space_group": "Pbam", "cell": {"a": 5.78, "b": 11.565, "c": 4.042}, "sites": [["V", "2a", 0, 0, 0], ["Pd", "4h", 0.2441, 0.1198, 0.5], ["Au", "2c", 0, 0.5, 0], ["Au", "4g", 0.0042, 0.245, 0], ["Au", "4h", 0.2461, 0.8771, 0.5]]}}, "run_times": {"relaxation_and_ground_state": ["The learned potential PET-OMat, first guess at the structure, which DFT may not use (16 atoms): 9 s on 4 vCPUs (Intel Xeon).", "r²SCAN single point, 2 runs (16 atoms): 13 s (150 k-points, light settings) and 27 s (32 k-points, spin-polarised) on 4 vCPUs (AMD EPYC).", "r²SCAN single point, 14 runs (spin-polarised): from 13 s (16 atoms, 120 k-points, light settings) to 89 s (32 atoms, 72 k-points, light settings) on 16 vCPUs, summing to 9.7 min.", "r²SCAN relaxation, 3 runs (spin-polarised): from 37 s (16 atoms, 140 k-points, 5 steps) to 2.1 min (32 atoms, 180 k-points, 4 steps) on 16 vCPUs (AMD EPYC), summing to 4.2 min.", "r²SCAN single point with band energies (32 atoms, 180 k-points, bands at 84 k-points, spin-polarised): 2.8 min on 16 vCPUs (AMD EPYC).", "r²SCAN single point with density of states (32 atoms, 40 k-points, 320-point k-mesh for the density of states, spin-polarised): 96 s on 16 vCPUs (AMD EPYC).", "r²SCAN+SOC single point with density of states (32 atoms, 40 k-points, 320-point k-mesh for the density of states): 6.2 min on 16 vCPUs (AMD EPYC).", "Together these used 6.6 vCPU-hours."]}}